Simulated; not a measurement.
{"fragment": "Cu(iPr-amd)", "formula": "CuC8H17N2", "abbreviations": {"iPr-amd": "N,N'-diisopropylacetamidinate, C8H17N2"}, "face": "η₂-CuAl(001)", "about": "Part of a network of reactions for the thermal atomic layer deposition of CuAl on itself. The slab was cut from the crystal at rev-vdW-DF2's lattice (a = 12.064, b = 4.085, c = 6.914 Å), and is 11.3 Å thick, with its lowest 70% of atoms held and Al and Cu outermost. That cell is monoclinic, with β = 124.9°. In rev-vdW-DF2 it had the lowest surface energy of 43 endings of 6 low-index faces that aren't polar, each in its smallest cell, at chemical potentials midway between those of the film's equilibria with its two neighbouring solids. In rev-vdW-DF2's tests of this slab with Cl, CO and an adatom, a finer k-mesh than the energies' moved an energy of adsorption by up to 0.02 eV (1.6%), a wider cell (where the site was the same) by 0.01 eV (1.1%), and more held layers by 0.05 eV (3.6%), where the percentages are of those energies' mean size. The film is taken to be this form of the crystal, though it may grow in another, or be amorphous.", "method": "Plane-wave PAW DFT. rev-vdW-DF2 made the structures and vibrations, from starts that learned potentials proposed, and r²SCAN+rVV10, optB88-vdW and RPBE are single points on those structures. optB88-vdW is close kin to rev-vdW-DF2, so their agreement shows little, and RPBE has no dispersion, so it binds large fragments too weakly. A star marks what is adsorbed. Each fragment is alone in its cell on a clean face, where a film that grows is crowded and rough. Energies are electronic, with no zero-point energy unless they say so. The slab is Al72Cu66, with its lowest 96 atoms held, in a cell of 1.48 nm² by 30 Å, with a dipole correction. Its k-mesh is 2×2 shifted for structures and 3×3 shifted for energies, which are extrapolated from a Gaussian smearing of 0.2 eV. Each energy had a search for lower electronic states. rev-vdW-DF2's also tested for a magnet, and the other methods have spin only where it found one. Free molecules and solids were relaxed in rev-vdW-DF2 too, in cells and meshes of their own, and each method has one cutoff for them and the slab. Atoms count as bonded within 1.22 times the sum of their covalent radii plus 0.1 Å, and hollows of different stacking aren't told apart. Wavenumbers are with the slab held still, so by the reduced mass the stretch of a bond to one of its atoms is too low, by up to about half where that atom is much the lighter.", "search": "The learned potential PET-MAD relaxed 112 starts, which were made by bringing the free molecule down onto the face, and as that could put its centre on the slab, 48 more that were docked. It then tried 96 changes to the lowest. Another learned potential relaxed 144 more starts. DFT relaxed 4 of the proposed structures.", "known_errors": ["Against 9 binding energies of H, O and small molecules on Ru, Rh and Ir, derived from measurements, the mean absolute error was 0.33 eV (29% of the mean size) in rev-vdW-DF2, 0.49 (43%) in r²SCAN+rVV10, 0.33 (29%) in optB88-vdW and 0.29 (25%) in RPBE. In rev-vdW-DF2, all of them were too strong. RPBE's error is mostly that of NH₃ and two alkanes, which it binds too weakly or not at all. In rev-vdW-DF2, 7 differences between them of over 0.2 eV (0.61 on average) were 25% off, and 100% had the right sign. So rev-vdW-DF2 missed our pass mark (0.2 eV and 25%, with differences under 50% off and 85% right in sign). Trends between faces are barely tested. No measured case had a halogen, a precursor or a large ligand, or was on Mo or a compound.", "In all 26 whole reactions that were checked against tabulated enthalpies (of metal halides, carbonyls and RuO₄), all four methods put the way from the gaseous precursor to the film too far uphill, by a mean 1.6 to 1.9 eV a molecule (47% to 57% of the mean size). Their spread doesn't show this error, and how it's shared among the steps is unknown.", "A random 75 early fragments were searched again, about three times as hard and from another seed. In rev-vdW-DF2 that found a state over 0.1 eV lower (3% of a mean formation energy) in 6 of them, by at most 0.8 eV. The larger ones among them had had about 50 to 65 starts on PET-MAD, where later ones have 112."], "adsorption_energy_eV": {"reaction": "Cu(iPr-amd)(g) → Cu(iPr-amd)*", "rev-vdW-DF2": -4.29, "r²SCAN+rVV10": -4.74, "optB88-vdW": -4.44, "RPBE": -2.65, "range": "2.09 eV, 52% of their mean size (0.45 eV without RPBE)", "signs": "agree"}, "formation_energy_eV": {"reaction": "Cu(solid) + 8 CH4(g) + 2 NH3(g) → Cu(iPr-amd)* + 10.5 H2(g)", "rev-vdW-DF2": 5.29, "r²SCAN+rVV10": 6.15, "optB88-vdW": 5.02, "RPBE": 8.21, "range": "3.19 eV, 52% of their mean size (1.13 eV without RPBE)", "signs": "agree"}, "desorption": {"about": "Whole, by detailed balance with an ideal gas, assuming that every collision sticks with no barrier, on 15 sites a nm². It may react sooner. The adsorbate's atoms vibrate harmonically on a rigid slab, with imaginary modes and those under 50 cm⁻¹ raised to that, which understates the entropy of what is loosely bound.", "°C": [200, 300, 400], "rev-vdW-DF2_zero_point_change_on_adsorbing_eV": 0.07, "free_energy_of_adsorption_at_10_Pa_eV": {"rev-vdW-DF2": [-2.69, -2.37, -2.06], "r²SCAN+rVV10": [-3.14, -2.83, -2.51], "optB88-vdW": [-2.84, -2.52, -2.21], "RPBE": [-1.05, -0.74, -0.42]}, "log10_rate_constant_per_s": {"rev-vdW-DF2": [-24.9, -17.2, -11.7], "r²SCAN+rVV10": [-29.7, -21.1, -15.1], "optB88-vdW": [-26.5, -18.5, -12.9], "RPBE": [-7.5, -2.8, 0.5], "range": [22.2, 18.3, 15.6], "range_without_RPBE": [4.8, 3.9, 3.4]}}, "in_rev-vdW-DF2": {"bonded": "Cu to 3 Al and 2 Cu; N to 1 Al", "bonds_to_the_slab_Å": {"Cu1–Cu(s)": [2.39, 2.58], "Cu1–Al(s)": [2.48, 2.49, 2.54], "N7–Al(s)": [1.97]}, "own_bonds_Å": {"C2–C6": 1.51, "C6–N7": 1.35, "N7–C8": 1.49, "C8–C10": 1.53, "C8–C14": 1.53, "Cu1–N18": 1.91, "C6–N18": 1.33, "N18–C19": 1.47, "C19–C21": 1.53, "C19–C25": 1.53}, "bader_charge_e": -1.09, "bader_charges_e": {"Cu1": -0.33, "C2": 0.02, "C6": 1.01, "N7": -1.34, "C8": 0.32, "C10": 0.01, "C14": 0.02, "N18": -1.12, "C19": 0.36, "C21": 0.01, "C25": 0.01}, "work_function_eV": {"clean": 4.1, "with_it": 3.36}, "d_band_centre_of_the_bonded_atoms_when_clean_eV": -3.66, "largest_move_of_a_slab_atom_Å": 0.64, "wavenumbers_cm-1": "39 47 62 65 96 108 110 123 137 142 159 164 175 196 217 230 250 264 289 326 348 386 409 423 462 489 524 584 688 777 833 864 892 900 917 924 926 992 1007 1040 1103 1106 1118 1135 1156 1167 1281 1295 1311 1331 1342 1345 1352 1362 1366 1407 1419 1422 1425 1429 1437 1440 1443 1446 1450 1460 1487 2709 2918 2924 2924 2937 2941 2963 2978 2984 2992 3001 3006 3007 3012 3018 3022 3135", "poses_and_their_eV_above_it_on_the_structures_mesh": [["Cu to 3 Al and 2 Cu; N to 1 Al", 0.0], ["Cu to 3 Al and 2 Cu; N to 1 Al", 0.04], ["Cu to 3 Al and 2 Cu; N to 1 Al", 0.11], ["Cu to 3 Al and 2 Cu; N to 1 Al (×2)", 0.38]], "structure_Å": "Cu1 0.00 0.00 1.04; C2 0.98 -1.96 4.67; H3 1.21 -3.01 4.84; H4 0.17 -1.67 5.36; H5 1.86 -1.37 4.94; C6 0.59 -1.67 3.23; N7 0.38 -2.68 2.35; C8 0.22 -4.08 2.81; H9 -0.16 -4.59 1.89; C10 1.51 -4.83 3.13; H11 1.99 -4.54 4.08; H12 1.31 -5.91 3.18; H13 2.25 -4.67 2.33; C14 -0.91 -4.30 3.83; H15 -1.81 -3.75 3.51; H16 -0.66 -3.98 4.85; H17 -1.16 -5.37 3.86; N18 0.46 -0.41 2.85; C19 0.71 0.70 3.79; H20 0.48 0.36 4.82; C21 -0.24 1.86 3.49; H22 -1.29 1.53 3.52; H23 -0.04 2.27 2.49; H24 -0.11 2.67 4.22; C25 2.17 1.17 3.75; H26 2.39 1.62 2.76; H27 2.87 0.34 3.90; H28 2.35 1.93 4.52; Cu(s) -0.11 -0.32 -1.32; Al(s) -0.04 -2.47 0.44; Al(s) -1.60 1.43 -0.21; Cu(s) -2.17 -0.97 0.03; Al(s) 2.22 0.52 0.03"}, "run_times": ["a search for a fragment's poses with the learned potential PET-MAD (166 atoms): 2,278 s on 16 vCPUs (AMD EPYC).", "relaxations with a learned potential, and not DFT (166 atoms): 52 s on one shared H100.", "rev-vdW-DF2 relaxation of a slab, 5 runs (138 to 166 atoms): 83 to 1,099 s each on 16 vCPUs (AMD EPYC, Intel Xeon).", "rev-vdW-DF2 single point on a slab, with a search for lower electronic states, 3 runs (138 to 166 atoms): 58 to 2,213 s each on 16 vCPUs (AMD EPYC, Intel Xeon).", "r²SCAN+rVV10 single point on a slab, with a search for lower electronic states, 2 runs (138 to 166 atoms): 311 to 502 s each on 16 vCPUs (AMD EPYC).", "optB88-vdW single point on a slab, with a search for lower electronic states, 2 runs (138 to 166 atoms): 225 to 238 s each on 16 vCPUs (Intel Xeon).", "RPBE single point on a slab, with a search for lower electronic states, 2 runs (138 to 166 atoms): 87 to 166 s each on 16 vCPUs (AMD EPYC, Intel Xeon).", "rev-vdW-DF2 force constants of an adsorbate by finite differences in the DFT code, 5 runs (166 atoms): 1,258 to 3,197 s each on 16 vCPUs (AMD EPYC, Intel Xeon)."]}